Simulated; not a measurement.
{"formula": "SrEu2SbI3", "space_group": "P4/mmm", "property": "Mössbauer parameters", "of": {"nucleus": "151Eu"}, "method": {"name": "r²SCAN+rVV10", "program": "dft", "known_error": "In our tests its isomer shifts missed 26 measured ones by 1.3 mm/s on average, of a range of 14."}, "notes": ["The parameters are for atoms at rest. Velocities are for the γ ray of 21.54 keV. The coupling is eQVzz, for the ground level's tabulated quadrupole moment Q of +903 mb (Stone, IAEA, INDC(NDS)-0833, 2021).", "The isomer shift is against EuF₃, from the density at the nucleus by a straight line that is fitted to the measured shifts of 26 sites. It spreads the shifts of Eu(II) about half as widely again as they are measured. For Eu(III) it has held only in oxides and a fluoride. Beside Cl and Br, r²SCAN left that ion partly divalent, and its shift 4 mm/s too low. We haven't compared this nucleus's calculated couplings with measured ones.", "Spin–orbit coupling is left out, which can move the gradients at and beside Eu, Sb and I. In our tests it moved some heavy elements' by next to nothing, and Bi's in Bi₂Se₃ by over half.", "The gradients are those of the magnetic state, whose order, uneven filling of the orbitals or slight distortion can give a site a gradient or an asymmetry that the structure's symmetry forbids.", "In a metal, Eu that is really trivalent or of intermediate valence can come out too nearly divalent, with a shift that is several mm/s too low.", "The remaining notes are on the crystal's structure and ground state.", "r²SCAN can make the volume of a compound of divalent Eu 5% too small."], "caution": "The crystal's structure or ground state is in some doubt; see the notes after the results.", "values": {"sites": {"Eu": {"isomer_shift_mm_per_s": -12.8, "quadrupole_coupling_mm_per_s": -19.34, "Vzz_1e21_V_per_m2": -15.4, "asymmetry": 0.03, "Vzz_axis": "at right angles to c (towards a neighbouring Sb)"}}}, "structure": {"cell": {"a": 6.545, "c": 6.572}, "sites": [["Sr", "1a", 0, 0, 0], ["Eu", "2e", 0, 0.5, 0.5], ["Sb", "1b", 0, 0, 0.5], ["I", "1d", 0.5, 0.5, 0.5], ["I", "2f", 0, 0.5, 0]], "relaxed_in": "r²SCAN+rVV10", "starting_structure": "a calculated one from the Open Quantum Materials Database"}, "ground_state": {"method": "r²SCAN+rVV10", "program": "dft", "energy_above_hull_meV_per_atom": 18, "magnetic_order": "ferromagnetic", "kind_of_order_is_decided_in_this_method": false}, "notes_on_the_results": {"notes": ["No hyperfine field is given, since in our tests at Eu and Gd its contact part was 3 to 8 times the whole measured field.", "The remaining notes are on the crystal's structure and ground state.", "The magnetic order is undecided, since the lowest states are too close to rank with confidence.", "The gap depends on the order: in r²SCAN+rVV10 and on the same k-points, another state, with opposed spins and no net moment, has a gap of 0.36 eV.", "r²SCAN puts europium's filled 4f states too high, which often closes a gap, and then makes its magnetic order unreliable. In that functional the crystal's electrons nearly fill whole bands, so the real one may well be a semiconductor.", "Spin–orbit coupling takes the ground state's density of states at the Fermi level from 0.01 to 0.11 per eV per atom.", "r²SCAN+rVV10 can choose the wrong magnetic order in a metal."]}, "run_times": {"this_property": ["r²SCAN+rVV10 single point with electric field gradients, 2 runs (7 atoms, spin-polarised): 61 s (686 k-points) and 2.0 min (1,400 k-points) on 16 vCPUs (Intel Xeon)."]}}